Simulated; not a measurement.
{"formula": "V4InGaC2", "space_group": "P-6m2", "property": "optical response and colour of a metal", "method": {"name": "r²SCAN", "program": "dft", "known_error": "In our tests on 21 metals, its reflectance near 633 nm missed the measured one by 4 percentage points in the median, but by 19 to 28 in copper, TiN and AuAl₂, and in an earlier test by 38 in VN."}, "notes": ["The spectrum is that of independent particles, without local fields or spin–orbit coupling. The free electrons' damping isn't calculated, but taken as 0.1 eV. The transitions between bands are smeared by 0.1 eV, and their lifetimes, which would smooth peaks and dips, are left out.", "A reflectance is a flat surface's at normal incidence, and the colour is that of its mirror reflection in daylight. They and ε are means over polarisations. The film is free-standing and has that mean ε, and the sunlight is AM1.5G. The sphere is far smaller than the wavelength, and a value for a range is a mean over photon energy.", "The lowest plasmon is taken as the first energy at which ε₁ rises through zero with an ε₂ under 2, or under 5 if that zero is sharp. The strongest peak of energy loss can lie far higher. Over 8 eV ε₁ often grazes zero, so the plasmon can be many eV wide, and another zero could have counted. Its energy hasn't been tested against measurement."], "structure": {"cell": {"a": 2.966, "c": 13.139}, "sites": [["V", "2g", 0, 0, 0.3418], ["V", "2h", "1/3", "2/3", 0.1788], ["In", "1a", 0, 0, 0], ["Ga", "1d", "1/3", "2/3", 0.5], ["C", "2i", "2/3", "1/3", 0.2594]], "relaxed_in": "r²SCAN", "starting_structure": "a calculated one, made by putting other elements into a structure from the Materials Project or the Crystallography Open Database and relaxing it with the learned potential PET-OMat"}, "values": {"unscreened_plasma_energy_of_free_electrons_eV": 3.62, "least_unscreened_plasma_energy_over_polarisations_eV": 2.49, "polarisation_of_plasmon_and_onset": "across c", "lowest_plasmon_eV": 13.22, "interband_onset_eV": null, "reflectance_percent": {"450 nm": 54, "550 nm": 53, "633 nm": 53, "650 nm": 53}, "permittivity_at_633_nm": {"ε1": 10, "ε2": 24}, "interband_ε2": {"0.5 eV": 33, "0.75 eV": 40, "1 eV": 24, "1.25 eV": 16, "1.5 eV": 16, "2 eV": 24, "3 eV": 14, "5 eV": 12}, "colour_CIELAB": {"L*": 77, "a*": 2, "b*": 0, "C*": 2}, "sunlight_absorbed_by_an_opaque_piece_percent": 47, "daylight_through_a_10_nm_film_percent": 19, "width_of_hyperbolic_range_eV": 0.0, "absorption_of_a_small_sphere_in_water_um2_per_um3": {"400 to 700 nm": 12, "700 to 1350 nm": 5.4}, "mean_interband_ε2_from_800_to_2500_nm": 26}, "ground_state": {"method": "r²SCAN", "program": "dft", "energy_above_hull_meV_per_atom": 6, "magnetic_order": "none"}, "notes_on_the_results": {"notes": ["The free electrons' plasma energy is 3.62 eV (4.1 across c and 2.5 along c). The plasmon is given for light polarised across c, where the crystal conducts best. That polarisation's ε₁ first rises through zero at 1.24 eV, but with an ε₂ of 16 that is too damped to count as a plasmon. The lowest zero that is sharp, or has little loss, is the plasmon at 13.22 eV.", "Up to 8 eV, the mean ε₂ of the transitions between bands has local peaks of 24 at 2.0 eV, 19 at 4.5 eV and 15 at 5.4 eV. For light polarised across c, the ε₂ of the transitions between bands is already over 1 at 0.3 eV, the lowest energy that is looked at, so no onset is given. A clear window, in which it stays under 1 just above the plasmon, is looked for only where the plasmon lies under 5 eV.", "At 633 nm, depending on the polarisation, it reflects 51% across c and 56% along c, a contrast of 5 points.", "Between 0.5 and 5 eV, a small sphere of it in water absorbs with its most prominent peak at 3.52 eV, where its cross-section for each volume is 28 μm² per μm³ and ε is 1.8 + 8.0i. By 5 eV that cross-section has risen further, to 42. The sphere's plasmon needs ε₁ near −3.5 and a small ε₂.", "From 0.82 eV to 1.23 eV, ε₁ is negative for one polarisation and positive for another, and that is the widest of several such stretches. But to count as hyperbolic it has to be larger in size than ε₂ in both, and no such range is 0.05 eV wide. Within that stretch it comes nearest at 1.04 eV, where ε is −10 + 24i across c and 11 + 20i along c."]}, "run_times": {"this_property": ["r²SCAN single point with independent-particle optics (8 atoms, 900 k-points, 98 bands, k·p interpolation between the k-points): 74 s on 4 vCPUs (AMD EPYC)."]}}